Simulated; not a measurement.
{"formula": "MgPtIn", "space_group": "F-43m", "property": "relaxed structure and formation energy", "method": {"name": "r²SCAN", "program": "our DFT code", "known_error": "On alloys and other crystals with few anions or none in our tests, it missed measured formation enthalpies by 0.05 eV per atom and volumes by 1.5% on average. Its competing phases and elements may have used any of our builds. Put on one zero, their energies agreed within 0.13 meV per atom in nine of ten, but about one magnetic run in fifty ended in another state."}, "notes": ["A learned potential took the relaxation's first steps, and DFT finished it. No distortion of lower symmetry was looked for, except any that an order of spins or orbitals brings, so the crystal may be unstable against one.", "The values with spin–orbit coupling rest on a further run, with no atom moved. All the others leave it out. In our tests on six compounds, our DFT code and VASP differed by 0.01 eV per atom on average in the coupling's effect on the formation energy.", "The hull is built from a list of measured and predicted phases of these elements, in the same method. Most of those were relaxed by a learned potential and then loosely by DFT, which in a few left the potential's cell as it was.", "In our tests the cohesive energies of 22 transition metals missed by 0.4 eV per atom on average, and a compound carries its elements' errors in proportion.", "The states at the Fermi level are averaged over about 0.1 eV.", "The formation energy is relative to hcp Mg, fcc Pt and tetragonal In."], "caution": "Some of these results are doubtful; see the notes after them.", "values": {"formation_energy_eV_per_atom": -0.681, "energy_above_hull_meV_per_atom": 13, "cohesive_energy_eV_per_atom": 3.94, "band_gap_eV": 0.0, "states_at_fermi_level_per_eV_per_atom": 0.43, "unenhanced_sommerfeld_coefficient_mJ_per_K2_per_mol_of_atoms": 1.01, "density_g_per_cm3": 8.79, "volume_Å3_per_atom": 21.03, "magnetic_order": "none", "formation_energy_with_spin_orbit_eV_per_atom": -0.657, "band_gap_with_spin_orbit_eV": 0.0, "states_at_fermi_level_with_spin_orbit_per_eV_per_atom": 0.43, "dimensions_of_bonding": 3, "is_polar": false, "nearest_neighbours_Å": {"Mg–Pt": 2.74, "Pt–In": 2.74}, "neighbours": {"Mg": "4 Pt at 2.74 Å and 6 In at 3.16 Å", "Pt": "4 In at 2.74 Å and 4 Mg at 2.74 Å", "In": "4 Pt at 2.74 Å and 6 Mg at 3.16 Å"}, "lowest_mixture_of_other_formulas": [{"formula": "Mg7Pt4In5", "space_group": "P-6m2", "share_of_atoms": 0.427, "formation_energy_eV_per_atom": -0.631, "structure_is_from": "our own calculations"}, {"formula": "MgPt3In5", "space_group": "C2/c", "share_of_atoms": 0.36, "formation_energy_eV_per_atom": -0.642, "structure_is_from": "Alexandria"}, {"formula": "MgPt", "space_group": "P4/mmm", "share_of_atoms": 0.213, "formation_energy_eV_per_atom": -0.912, "structure_is_by_analogy": true}], "energy_above_that_mixture_meV_per_atom": 13}, "structure": {"cell": {"a": 6.32}, "sites": [["Mg", "4a", 0, 0, 0], ["Pt", "4c", 0.25, 0.25, 0.25], ["In", "4b", 0.5, 0.5, 0.5]], "relaxed_in": "r²SCAN", "before_relaxation": {"source": "a calculated one from the Alexandria database", "space_group": "F-43m", "cell": {"a": 6.371}, "sites": [["Mg", "4a", 0, 0, 0], ["Pt", "4c", 0.25, 0.25, 0.25], ["In", "4b", 0.5, 0.5, 0.5]]}}, "notes_on_the_results": {"notes": ["Learned potentials relaxed some other structures of this formula and put them higher, and DFT didn't calculate them, so one may still be lower. The nearest is in space group Pnma, and is estimated to lie about 25 meV per atom higher.", "The relaxed crystal is itself among the listed phases, one from Alexandria.", "No lower state came from starting with parallel or opposed spins."]}, "run_times": {"relaxation_and_ground_state": ["The learned potential PET-MAD, first guess at the structure, which DFT may not use (3 atoms): 12 s on 4 vCPUs (AMD EPYC).", "Our DFT code, r²SCAN single point, 7 runs: from 2 s (3 atoms, 8×8×8 k-mesh, light settings) to 9 s (6 atoms, 256 k-points, spin-polarised, light settings) on 4 vCPUs, summing to 38 s.", "Our DFT code, r²SCAN relaxation, 2 runs (3 atoms, 4 steps): 5 s (9×9×9 k-mesh) and 7 s (15×15×15 k-mesh) on 4 vCPUs (AMD EPYC 9R45).", "Our DFT code, r²SCAN single point with band energies (3 atoms, 9×9×9 k-mesh, bands at 132 k-points): 14 s on 4 vCPUs (Intel Xeon Platinum 8375C).", "Our DFT code, r²SCAN single point with density of states (3 atoms, 13×13×13 k-mesh): 10 s on 4 vCPUs (Intel Xeon 6975P-C).", "Our DFT code, r²SCAN+SOC single point with density of states (3 atoms, 13×13×13 k-mesh): 16 s on 4 vCPUs (AMD EPYC 9R45).", "Together these used 6.8 vCPU-minutes."]}}